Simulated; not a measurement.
{"property": "capture of carriers at a defect's level", "host": "diamond", "formula": "C", "space_group": "Fd-3m", "defect": "Al on a site of C next to N on a site of C", "symbol": "Al_C–N_C", "level": "(-1/-2)", "series": ["Capture at the levels of Al_C–N_C in diamond", "Capture at the (-1/-2) level of Al_C in diamond, alone and with a neighbouring defect", "Capture at the (-1/-2) level of N_C in diamond, alone and with a neighbouring defect"], "method": "Every value is calculated by DFT, and not measured, in our plane-wave PAW DFT code. Each is under its method's name: the screened hybrid HSE06; DD-r²SCAN, which is r²SCAN with a share of 1/ε∞ = 0.173 of unscreened exact exchange; the middle-range hybrid HISS; or plain r²SCAN, whose gap is too narrow. The cell has 216 sites, on r²SCAN's lattice, with a shifted 2×2×2 k-mesh and smooth cutoffs centred on 480 eV (HSE06 and HISS) and 510 eV (DD-r²SCAN and r²SCAN). Each charge's start came from a search of many sites, shapes and spins in r²SCAN and HSE06, on an earlier build. HSE06 relaxed those starts. To find two states that a downhill path joins, one charge's structure is then given the other charge and relaxed. Each method relaxed both states at those spins, and followed each along the line through the minima, with closed shells kept unpolarised. Lower electronic states were searched for at both minima's structures, and not at the other points. The points take a looser SCF tolerance than the default, which moved a test's energy by under 0.2 meV. Where the carrier leaves its orbital on the defect, the difference of the two curves is extended as a straight line. Levels have Kumagai and Oba's correction (Phys. Rev. B 89, 195205), and count from that method's own band edges. Cross-sections follow Alkauskas, Yan and Van de Walle (Phys. Rev. B 90, 075202), on each method's anharmonic curves. All take HSE06's electron–phonon coupling with the bands within 26 meV of the edge, uncorrected for the cell's charge, and a point charge's Sommerfeld factor at HSE06's harmonic mean mass. That analysis is by our own code. There is no spin–orbit coupling, dispersion term, vibrational entropy or narrowing of the gap by vibrations.", "lab_check": {"result": "This kind missed most of the marks that were set before it was compared with measurements. Only its levels passed. The figures are HSE06's, mostly for Si, Ge and GaN, and no gate oxide or silicon nitride was checked.", "levels": "Passed in HSE06 and DD-r²SCAN, and missed in the other two. 55 of 57 were found, and missed by 0.13 eV on average (10% of the gap), and by up to 0.67. DD-r²SCAN's missed by 0.13, HISS's by 0.18 and r²SCAN's by 0.28. Differences within a host missed by 0.14 eV, which is 90% of their mean size, though those over 0.2 eV had the right sign in 93% of pairs. The only three in oxides (Ga₂O₃ and ZnO) were all about 0.4 eV too shallow (34 to 71% of their depth). HSE06's gaps of GaN and AlN are 8% too narrow, and the other hybrids' 5 to 16% too wide. Oxides' gaps may be further off.", "relaxation_energies": "Missed. 20 were too large by 0.17 eV on average (53% of the measured mean), as an offset and not a factor, and the other hybrids' were larger still. In GaN about 0.07 eV of that comes from how the measured ones are defined. Changes within a host were good to 28%, and those over 0.1 eV had the right sign in 96% of pairs. Ten phonon energies were 37% too low, largely as they leave out the ions beyond the cell.", "light": "Missed. All 16 energies were too low, by 0.45 eV on average (17%; DD-r²SCAN's missed by 12% and HISS's by 11%) and by up to 1.3 in ZnO, though changes over 0.2 eV within a host all had the right sign. Ten widths in GaN were within 11% on average, but their order was unreliable.", "cross_sections": "Missed badly. 30 of 44 got a value. The 16 that release under three times their relaxation energy were off by a median factor of 10, and by up to 10⁵. The other 14 were off by a median factor of about 6,000, and by up to 10¹⁰ or more, nearly all too low, as were all 7 at attractive centres.", "barriers": "Missed. The cross-sections' own had a value for only 11, which missed by 0.02 eV on average, or as much as their size. Of the 16 classical barriers on the curves, 8 were under 0.1 eV, and the rest were 0.12 to 2.3 eV. So a high barrier or a small cross-section here doesn't show that the real capture is slow."}, "known_error": "A random sample, of 69 levels of 25 defects, was repeated in HSE06 in a cell about twice as large, at one k-point. In gaps over 2 eV the levels moved by 0.3% of the gap on average, the relaxation energies by 1.5% of their mean and the barriers by 5% of theirs. In narrower gaps those were 1.3%, 7% and 27%, the last mostly in a few cases. Cross-sections typically moved under twofold, but at worst by over 10⁵ (in Ge). By the later, fuller set of those repeats, about one in nine distances between the minima, and one in seven Huang–Rhys factors, moved by 10% or more. Searching 26 crossings in all coordinates changed their barriers by about 20% of their mean, and lowered 5 by over 0.1 eV. In a small cell, VASP's HSE06 repeated 172 sums of the two relaxation energies to 0.3% of their mean in the wider gaps, and to 0.5% in the narrower. In one more it ended in another electronic state, and was 55% higher. A barrier that rests on an extended curve is rough. Searching 61 defects again, with three times the random moves, found a lower state at 7 of their 183 stable charges (4%).", "definitions": "Q is the mass-weighted distance along the straight line from the higher charge's minimum (x = 0) to the lower's (x = 1). A charge's relaxation energy is its energy at the other's structure above its own minimum. Its phonon energy is from the cell's curvature along Q about that minimum, and its Huang–Rhys factor counts the phonons in its relaxation. A barrier on the curves is the least classical energy at which the two states meet, with the carrier at its band's edge. Tunnelling or a crossing off the line can make a real activation energy far lower, and a repulsive centre's field adds to it. Marcus's is (released − λ)²/4λ, for the mean relaxation energy λ, where the two are within twofold. A capture is inverted if it releases more than the final charge's relaxation energy. Light's energies are vertical ones, between the level and that band's edge. They're given where they lie in the gap and both charges keep the carrier on the defect, and don't show that it glows. A width is at half height, for a Gaussian. It takes one vibration along the line for all those in the cell, and so is narrower than they would give wherever soft and stiff ones both take part. A cross-section is for direct capture by many phonons alone, into one final structure, and is the coefficient over √(3kT/m), with the density-of-states mass. It leaves out capture through excited or hydrogen-like states, other vibrations, Auger capture and light, so a real one can be far larger. The carrier is taken to be in its band, though many oxides trap holes by themselves. A host's atom between the sites, with an empty site beside it, has sometimes just swung aside by about 1 Å, with its bonds whole. A small v is a vacancy.", "notes_with_values_in_HSE06_unless_they_name_another_method": ["Some of these results are doubtful; see the notes after them."], "band_gap_eV": {"HSE06": 5.3, "DD-r²SCAN": 5.59, "HISS": 6.02, "r²SCAN": 4.36}, "level_above_valence_band_eV": {"HSE06": 5.17, "DD-r²SCAN": 5.37, "HISS": 5.68, "r²SCAN": 4.62}, "distance_between_the_minima_u½Å": {"HSE06": 1.48, "DD-r²SCAN": 1.48, "HISS": 1.52, "r²SCAN": 1.36}, "longest_move_of_an_atom_Å": {"HSE06": 0.22, "DD-r²SCAN": 0.22, "HISS": 0.23, "r²SCAN": 0.21}, "states": [{"charge": -1, "net_spin_μB": 1, "structure_in_HSE06": "One N lies 0.34 Å from a 4-fold site of C, with 2 C at 1.41 Å and 1 Al at 1.71 Å. One Al lies on a 4-fold site of C, with 1 N at 1.71 Å and 3 C at 1.78 to 1.80 Å. Those two atoms are 1.71 Å apart.", "relaxation_energy_eV": {"HSE06": 0.73, "DD-r²SCAN": 0.76, "HISS": 0.83, "r²SCAN": 0.62}, "phonon_energy_meV": {"HSE06": 55, "DD-r²SCAN": 56, "HISS": 58, "r²SCAN": 55}, "Huang_Rhys_factor": {"HSE06": 13.0, "DD-r²SCAN": 13.0, "HISS": 14.0, "r²SCAN": 11.0}}, {"charge": -2, "net_spin_μB": 0, "structure_in_HSE06": "One N lies 0.55 Å from a 4-fold site of C, with 2 C at 1.36 Å and 1 Al at 1.67 Å. One Al lies on a 4-fold site of C, with 1 N at 1.67 Å and 3 C at 1.79 to 1.89 Å. Those two atoms are 1.67 Å apart.", "relaxation_energy_eV": {"HSE06": 0.53, "DD-r²SCAN": 0.53, "HISS": 0.61, "r²SCAN": 0.41}, "phonon_energy_meV": {"HSE06": 47, "DD-r²SCAN": 47, "HISS": 49, "r²SCAN": 46}, "Huang_Rhys_factor": {"HSE06": 11.0, "DD-r²SCAN": 11.0, "HISS": 12.0, "r²SCAN": 9.0}}], "electron_capture": {"reaction": "Al_C–N_C(-1) + e⁻ → Al_C–N_C(-2)", "centre": "repulsive", "energy_released_eV": {"HSE06": 0.13, "DD-r²SCAN": 0.22, "HISS": 0.34, "r²SCAN": -0.26}, "barrier_on_the_curves_eV": {"DD-r²SCAN": 0.06, "HISS": 0.04}, "Marcus's_barrier_eV": {"HSE06": 0.1, "DD-r²SCAN": 0.07, "HISS": 0.05, "r²SCAN": 0.3}, "absorbed_light_that_frees_the_carrier_eV": {"HSE06": 0.86, "DD-r²SCAN": 0.98, "HISS": 1.18, "r²SCAN": 0.36}, "direct_multiphonon_cross_section_at_300_K_cm²": {"HSE06": 9.7e-20, "DD-r²SCAN": 4.4e-19, "HISS": 1.1e-18, "r²SCAN": 5e-24}, "its_range_among_the_hybrids_in_decades": 1.1, "in_HSE06": {"coupling_eV_per_u½Å": 0.048, "coupling_taken_at": "Al_C–N_C(-2)", "Sommerfeld_factor_at_300_K": 0.00065, "coefficient_at_300_K_cm³_per_s": 1.6e-12, "cross_section_cm²": {"150 K": 3.3e-21, "450 K": 5.3e-19}, "its_activation_energy_near_300_K_eV": 0.12}}, "hole_capture": {"reaction": "Al_C–N_C(-2) + h⁺ → Al_C–N_C(-1)", "centre": "attractive", "energy_released_eV": {"HSE06": 5.17, "DD-r²SCAN": 5.37, "HISS": 5.68, "r²SCAN": 4.62}, "barrier_rests_on_an_extended_curve_in": "HSE06, DD-r²SCAN, HISS and r²SCAN", "barrier_on_the_curves_eV": {"HSE06": "over 2.5", "DD-r²SCAN": "over 2.5", "HISS": "over 2.5", "r²SCAN": "over 2.5"}, "Marcus's_barrier_eV": {"HSE06": "over 2.5", "DD-r²SCAN": "over 2.5", "HISS": "over 2.5", "r²SCAN": "over 2.5"}, "emitted_light_eV": {"HSE06": 4.44, "DD-r²SCAN": 4.61, "HISS": 4.84, "r²SCAN": 4.0}, "its_width_at_0_K_eV": {"HSE06": 0.47, "DD-r²SCAN": 0.48, "HISS": 0.51, "r²SCAN": 0.44}, "doubts_on_the_cross_section": "In HSE06 the capture releases over three times its relaxation energy, where one vibration gives far too little, and other routes usually take over. An attractive centre often captures much faster through its hydrogen-like states.", "direct_multiphonon_cross_section_at_300_K_cm²": {"HSE06": "under 1e-24", "DD-r²SCAN": "under 1e-24", "HISS": "under 1e-24", "r²SCAN": "under 1e-24"}, "in_HSE06": {"coupling_eV_per_u½Å": 0.032, "coupling_taken_at": "Al_C–N_C(-1)", "Sommerfeld_factor_at_300_K": 32.0}}, "agreement_between_methods": {"the_level_lies": {"in the gap's upper half": "HSE06, DD-r²SCAN and HISS", "outside the gap": "r²SCAN"}, "the_lower_barrier_on_the_curves_is": {"the electron's": "HSE06, DD-r²SCAN, HISS and r²SCAN"}, "the_electron's_capture_is": {"not inverted": "HSE06, DD-r²SCAN, HISS and r²SCAN"}, "the_hole's_capture_is": {"inverted": "HSE06, DD-r²SCAN, HISS and r²SCAN"}, "range_of_λ_among_the_hybrids_as_percent_of_its_mean": 14}, "atoms_in_HSE06": {"orbital_that_takes_the_carrier": "By Löwdin's projections at x = 0.5 and one k-point, which can make like atoms differ, it has 47% on C6 (mostly p) and 21% on N1 (mostly p), and 6% on the half of the atoms that is furthest from the defect.", "bonds_and_near_distances_that_change_most_Å_from_-1_to_-2": ["N1–C6 2.00 → 2.20", "C5–Al1 1.798 → 1.886", "C1–N1 1.412 → 1.356", "C2–N1 1.412 → 1.356", "C8–C1 1.589 → 1.622", "C7–C2 1.589 → 1.622", "N1–Al1 1.706 → 1.674"], "columns": "atom | place at x = 0, in Å from the defect's middle | move to x = 1, in Å | moments at x = 0 and 1, in μB", "nearest_atoms": ["N1 | 0.42 -0.42 -0.60 | -0.07 0.07 -0.20 | 0.20 0.00", "Al1 | -0.42 0.42 0.60 | 0.14 -0.14 0.00 | 0.01 0.00", "C1 | 1.30 0.48 -1.26 | -0.01 0.01 -0.06 | 0.01 0.00", "C2 | -0.48 -1.30 -1.26 | -0.01 0.01 -0.06 | 0.01 0.00", "C3 | -1.48 -0.55 1.65 | 0.01 0.00 0.00 | 0.00 0.00", "C4 | 0.55 1.48 1.65 | 0.00 -0.01 0.00 | 0.00 0.00", "C5 | -1.49 1.49 -0.39 | 0.04 -0.04 0.04 | 0.00 0.00", "C6 | 1.43 -1.43 0.80 | -0.05 0.05 0.05 | 0.42 0.00", "C7 | -1.35 -2.17 -0.26 | 0.01 0.01 0.00 | 0.00 0.00", "C8 | 2.17 1.35 -0.26 | -0.01 -0.01 0.00 | 0.00 0.00"]}, "curves_in_HSE06": {"columns": "x | Q in u½Å | the cell's energy in eV above its own minimum, of Al_C–N_C(-1) | of Al_C–N_C(-2). Brackets mark a point that the curve leaves out, as one charge's electrons are changing their state there or before it, and a dash one that wasn't obtained.", "points": ["-1.74 | -2.58 | 2.582 | (3.798)", "-1.28 | -1.89 | 1.396 | (2.614)", "-0.85 | -1.26 | 0.608 | 1.733", "-0.43 | -0.63 | 0.150 | 1.049", "0.00 | 0.00 | 0.000 | 0.528", "0.25 | 0.37 | 0.049 | 0.303", "0.50 | 0.74 | 0.191 | 0.138", "0.75 | 1.11 | 0.419 | 0.036", "1.00 | 1.48 | 0.730 | 0.000", "1.50 | 2.23 | 1.588 | 0.158", "1.96 | 2.91 | 2.624 | 0.629", "2.40 | 3.55 | (3.710) | 1.428", "2.83 | 4.19 | – | 2.630"]}, "host_crystal": {"primitive_cell_Å": ["0.0000 1.7799 -1.7799", "-1.7799 -1.7799 0.0000", "0.0000 1.7799 1.7799"], "supercell_matrix": [[-3, 0, 3], [-3, 0, -3], [-3, -6, -3]], "nearest_image_Å": 10.7, "means_over_directions_in_r²SCAN": {"optical_permittivity": 5.78, "static_permittivity": 5.78}, "masses_of_one_band_and_valley_in_HSE06": {"electron": {"density_of_states": 0.48, "harmonic_mean": 0.37}, "hole": {"density_of_states": 0.61, "harmonic_mean": 0.33}}}, "notes_on_the_results": {"notes_with_values_in_HSE06_unless_they_name_another_method": ["In r²SCAN the level lies outside the gap, so one of the two charges would give up its carrier to a band."]}, "run_times": ["HSE06 relaxation and search for lower electronic states in our DFT code, 3 runs (216 atoms): 28 to 38 s each on one H100.", "HSE06 in our DFT code: both charges' relaxations, the points of both curves, and the searches for lower electronic states (216 atoms): 218 s on one H100.", "HSE06 relaxation of the perfect supercell, and band edges in the primitive cell, in our DFT code (216 atoms): 11 s on one H200.", "HSE06 electron–phonon couplings with the band edges in our DFT code (216 atoms): 167 s on one H100.", "DD-r²SCAN in our DFT code: both charges' relaxations, the points of both curves, and the searches for lower electronic states (216 atoms): 302 s on one H100.", "DD-r²SCAN relaxation of the perfect supercell, and band edges in the primitive cell, in our DFT code (216 atoms): 16 s on one H200.", "HISS in our DFT code: both charges' relaxations, the points of both curves, and the searches for lower electronic states (216 atoms): 271 s on one H100.", "HISS relaxation of the perfect supercell, and band edges in the primitive cell, in our DFT code (216 atoms): 32 s on one H200.", "r²SCAN in our DFT code: both charges' relaxations, the points of both curves, and the searches for lower electronic states (216 atoms): 1,158 s on 32 vCPUs (Intel Xeon 6975P-C).", "r²SCAN relaxation of the perfect supercell, and band edges in the primitive cell, in our DFT code (216 atoms): 22 s on 32 vCPUs (AMD EPYC)."]}